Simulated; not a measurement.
{"case": "Bi in place of Si at the interface of C49-TiSi₂(010) on Si(001)", "method": "The results below are calculated by density functional theory, and not measured. Each follows the name of its functional. The learned potential PET-MAD relaxed 226 starting structures. From its lowest, undistorted sites and displacements of the best, r²SCAN in our DFT code (PAW, 500 eV, Gaussian smearing of 0.1 eV) relaxed 23 to 0.02 eV/Å on a shifted 3×3 k-mesh, and gave the listed sites' values on 6×6. The slab has a dipole correction. Its two ends are held, at the distance that PET-MAD's relaxation or else the clean cell gave, unless r²SCAN's stress across it was over 0.3 GPa and so reset that. HSE06, also in our DFT code, ran on the whole cell at r²SCAN's structures. Its value is its difference from r²SCAN on 4×4, added to r²SCAN's. Taking that on 3×3 instead moves the energies and shifts that are given by up to 0.01 eV. For 3 of HSE06's sites our DFT code warned that a state with a gap or unpaired electrons might lie lower, which wasn't pursued. Band edges are the bulk crystal's in the same functional, placed in the cell by the potential at its atoms. For the lower density, only each region's lowest site, and any undistorted rival of a distorted one, were relaxed again by r²SCAN in a wider cell, with spin where they had it and values on 3×3. The meshes leave a change of under about 0.03 eV between the densities unresolved. A site has spin only where a moment is given. Nothing has spin–orbit coupling.", "check_against_measurements": "This method failed its check against measurements: r²SCAN missed 14 segregation and partition energies at silicides and germanides by 0.46 eV (root mean square), against 0.28 eV for guessing zero, though nearly all of those rest on one study each and about half weren't at equilibrium. Its shifts at the lowest site missed 22 measured changes in the effective barrier, mostly at unknown densities of dopant, by 0.26 eV, against 0.29 eV for guessing no change, and had the right sign for only 11 of the 15 that were 0.1 eV or more. No measurement tested the segregation energy from the semiconductor's interior, which site is lowest, the barriers themselves, or any value in HSE06 or at the lower density.", "numerical_checks": "In 24 cases at contacts, r²SCAN single points in VASP came within 0.08 eV of our DFT code's for one segregation energy each and any shift, and a finer k-mesh moved those by up to 0.04 eV. A longer search found no lower site for that energy but for a form of Se in Si that only a dense sheet can take. A slab thinner by a fifth moved four dopants' energies at one contact by up to 0.07 eV from the semiconductor's interior and 0.13 eV from the metal's.", "limits": "This is one ordered interface at 0 K, with one dopant atom in each cell. It has no steps, dislocations, vacancies, clusters or second phases, which can dominate a real sample, and nothing tests whether so much of the dopant would dissolve.", "interface": "Calculated figures here are r²SCAN's, unless another method is named. C49-TiSi₂ (space group Cmcm, with a = 3.53, b = 13.52 and c = 3.57 Å before straining) is laid with its (010) face on Si(001), and its [0 0 1] direction along the semiconductor's [1 3 0]. The semiconductor has r²SCAN's own lattice, and the contact is strained to fit it, by −3.4% along that direction and −2.4% across it. That leaves it under a mean compression of 8.3 GPa, which a relaxed film lacks. That stress raises a dopant's energy inside the contact by about 0.26 eV for each 5 Å³ that it adds, and does the opposite for one that shrinks the crystal. This orientation was picked because it fits a small cell, and needn't be the one in which a real film grows. The Si ends in a plane of 4 Si, with 1 bond between those atoms. The next plane has 5 Si, and the one over it 5 Ti. The bonds from the semiconductor to the contact, up to 1.2 times the sum of the covalent radii, are 6 Si–Si of 2.36 to 2.56 Å and 4 Si–Ti of 2.67 to 2.79 Å. The slab has 29 Å of the semiconductor under 17 Å of the contact. The contact's far face is held on the strained crystal's sites, and is bare. Hydrogen closes every bond of the semiconductor's far face. The learned potential PET-MAD searched over where each crystal ends and how the two lie, with single atoms of Ti and Si added or removed, and r²SCAN relaxed 10 of its lowest structures. The lowest of those was taken. Short anneals with that potential then found no lower arrangement of the same atoms, and in r²SCAN another is only 0.10 eV higher. The search may have missed a lower structure, and kept only abrupt ones, so any mixing or further reaction of the two crystals is left out. The structure wasn't compared with a measured one.", "definitions": "The segregation energy is that of the cell with Bi on the lowest site found at the interface, less that with it on the lowest found in one side's interior, both in place of Si. It is negative where the dopant prefers the interface, which reaches from about 3.9 Å under the boundary to 4.7 Å over it. The boundary is the height at which Si, below, meets C49-TiSi₂. The energies in sites count from that lowest site at the interface. Every cell is neutral and has one dopant, so in an interior too the dopants form a sheet. Its carriers can pass to the other side, 1 to 2 nm away, so that reference isn't a bulk crystal's at a set Fermi level. The shift is the doped cell's barrier for electrons less the clean cell's, from the electrostatic potential at the deep atoms of each side, so that it includes any band bending in the first 1 to 2 nm. The barrier for holes changes by as much the other way. A barrier lies between the Fermi level and a band edge of bulk Si, and is negative where the Fermi level is in that band. Bi was also tried in place of Ti or as an interstitial, with DFT only where the potential put that near the lowest. Sites that replace different atoms are compared at the chemical potentials that the crystals Si and TiSi₂ set.", "warnings": ["Some of these results are doubtful; see the notes after them."], "dopant_density_in_1e14_per_cm2": 1.69, "segregation_energy_eV": {"from the interior of Si": {"r2SCAN": null, "HSE06": null}, "from the interior of C49-TiSi₂": {"r2SCAN": null, "HSE06": null}}, "electron_barrier_shift_eV": {"r2SCAN": null, "HSE06": null}, "lowest_site_at_the_interface": {"relaxed_in": "r2SCAN", "place": "the first atomic layer of C49-TiSi₂", "sort": "in place of Si", "height_over_the_boundary_A": 0.1, "neighbours": "2 Si at 2.88 Å and 4 Ti at 2.93 to 2.97 Å", "replaces_atom": 88, "moved_off_that_site_A": 0.4, "an_atom_beside_it_bonds_to_one_beside_its_copy_in_the_next_cell": true, "largest_move_of_another_atom_A": 0.7}, "partition_energy_eV": {"inside C49-TiSi₂ less inside Si": {"r2SCAN": 1.68, "HSE06": 1.67}}, "barriers_eV": {"r2SCAN": {"clean": {"for electrons": 0.4, "for holes": 0.38}}, "HSE06": {"clean": {"for electrons": 0.53, "for holes": 0.62}}}, "at_a_lower_density_in_r2SCAN": {"dopant_density_in_1e14_per_cm2": 0.84, "segregation_energy_eV": {"from the interior of Si": -0.95, "from the interior of C49-TiSi₂": -2.76}, "electron_barrier_shift_eV": 0.04, "neighbours_at_the_interface": "2 Si at 2.65 Å and 4 Ti at 2.89 to 2.93 Å"}, "sites": [{"relaxed_in": "r2SCAN", "place": "the interior of Si", "sort": "in place of Si", "height_over_the_boundary_A": -15.8, "neighbours": "4 Si at 2.64 Å", "replaces_atom": 61, "counts_as_the_interface": false, "energy_eV": {"r2SCAN": 1.42, "HSE06": 1.47}, "raises_the_upper_ends_levels_against_the_lowers_by_eV": {"r2SCAN": 0.48}}, {"relaxed_in": "r2SCAN", "place": "the sixth atomic layer of Si", "sort": "in place of Si", "height_over_the_boundary_A": -7.6, "neighbours": "4 Si at 2.63 Å", "replaces_atom": 49, "counts_as_the_interface": false, "energy_eV": {"r2SCAN": 1.29}, "raises_the_upper_ends_levels_against_the_lowers_by_eV": {"r2SCAN": 0.41}}, {"relaxed_in": "r2SCAN", "place": "the third atomic layer of Si", "sort": "in place of Si", "height_over_the_boundary_A": -3.4, "neighbours": "4 Si at 2.64 to 2.66 Å", "replaces_atom": 91, "counts_as_the_interface": true, "energy_eV": {"r2SCAN": 0.88, "HSE06": 0.89}, "electron_barrier_shift_eV": {"r2SCAN": -0.34, "HSE06": -0.44}}, {"relaxed_in": "r2SCAN", "place": "the second atomic layer of Si", "sort": "in place of Si", "height_over_the_boundary_A": -2.0, "neighbours": "4 Si at 2.65 to 2.92 Å", "replaces_atom": 86, "largest_move_of_another_atom_A": 0.7, "counts_as_the_interface": true, "energy_eV": {"r2SCAN": 0.52}, "electron_barrier_shift_eV": {"r2SCAN": -0.13}}, {"relaxed_in": "r2SCAN", "place": "the first atomic layer of Si", "sort": "in place of Si", "height_over_the_boundary_A": -0.9, "neighbours": "3 Si at 2.63 to 2.75 Å and 1 Ti at 2.90 Å", "replaces_atom": 81, "counts_as_the_interface": true, "energy_eV": {"r2SCAN": 0.36}, "electron_barrier_shift_eV": {"r2SCAN": -0.01}}, {"relaxed_in": "r2SCAN", "place": "the first atomic layer of C49-TiSi₂", "sort": "in place of Si", "height_over_the_boundary_A": 0.1, "neighbours": "2 Si at 2.88 Å and 4 Ti at 2.93 to 2.97 Å", "replaces_atom": 88, "moved_off_that_site_A": 0.4, "an_atom_beside_it_bonds_to_one_beside_its_copy_in_the_next_cell": true, "largest_move_of_another_atom_A": 0.7, "counts_as_the_interface": true, "energy_eV": {"r2SCAN": 0.0, "HSE06": 0.0}, "electron_barrier_shift_eV": {"r2SCAN": null, "HSE06": null}}, {"relaxed_in": "r2SCAN", "place": "the first atomic layer of C49-TiSi₂", "sort": "in place of Si", "height_over_the_boundary_A": 0.4, "neighbours": "1 Si at 2.59 Å and 4 Ti at 2.74 to 2.92 Å", "replaces_atom": 82, "moved_off_that_site_A": 0.6, "counts_as_the_interface": true, "energy_eV": {"r2SCAN": 0.43}, "electron_barrier_shift_eV": {"r2SCAN": 0.12}}, {"relaxed_in": "r2SCAN", "place": "the interior of C49-TiSi₂", "sort": "in place of Si", "height_over_the_boundary_A": 7.9, "neighbours": "6 Ti at 2.65 to 2.94 Å and 2 Si at 2.69 Å", "replaces_atom": 132, "counts_as_the_interface": false, "energy_eV": {"r2SCAN": 3.1, "HSE06": 3.14}}, {"relaxed_in": "r2SCAN", "place": "the interior of C49-TiSi₂", "sort": "in place of Si", "height_over_the_boundary_A": 10.6, "neighbours": "4 Si at 2.62 Å and 4 Ti at 2.74 to 2.75 Å", "replaces_atom": 140, "counts_as_the_interface": false, "energy_eV": {"r2SCAN": 3.18}}], "change_in_an_electrons_potential_energy": {"about": "In r²SCAN, with the dopant on that lowest site: the median over the other atoms in slices of 4 Å, against the deep atoms of Si.", "height_over_the_boundary_A": [-29, -26, -23, -19, -14, -10, -6, -2, 3, 7, 10, 14, 17], "eV": [0.0, 0.0, 0.0, 0.0, 0.0, 0.0, 0.0, 0.0, -0.13, -0.19, -0.2, -0.2, -0.2]}, "why_null": ["For r²SCAN's segregation energy from Si, HSE06's segregation energy from Si, r²SCAN's segregation energy from C49-TiSi₂, HSE06's segregation energy from C49-TiSi₂, r²SCAN's shift, HSE06's shift and a shift in sites: a site's form may exist only in a dense sheet, and no wider cell bore it out."], "structures": {"about": "Cartesian positions in Å, both relaxed in r²SCAN. The doped one has the lowest site at the interface, and began from PET-MAD's relaxed structure. Atoms count from 1.", "cell": [[7.6993, 0.0, 0.0], [0.0, 7.6993, 0.0], [0.0, 0.0, 61.1547]], "boundary_z": 37.22, "held_atoms": [1, 2, 9, 10, 17, 18, 25, 26, 33, 34, 35, 36, 37, 38, 39, 40, 141, 143, 144, 149, 151, 152, 157, 159, 160, 165, 167, 168, 173, 175, 176], "clean": ["Si 3.557 3.854 7.873", "Si 3.905 5.779 9.159", "Si 5.825 1.930 10.520", "Si 5.788 3.855 11.880", "Si 0.014 0.005 13.240", "Si 0.016 1.930 14.601", "Si 1.941 5.780 15.962", "Si 1.941 0.005 17.323", "Si 3.558 0.004 7.873", "Si 3.905 1.929 9.159", "Si 5.825 5.779 10.520", "Si 5.788 0.005 11.880", "Si 0.014 3.855 13.240", "Si 0.016 5.780 14.601", "Si 1.941 1.930 15.962", "Si 1.941 3.856 17.323", "Si 7.406 3.855 7.877", "Si 0.056 5.780 9.162", "Si 1.976 1.930 10.520", "Si 1.939 3.855 11.880", "Si 3.864 0.005 13.241", "Si 3.866 1.930 14.602", "Si 5.791 5.780 15.963", "Si 5.791 0.006 17.325", "Si 7.405 0.005 7.877", "Si 0.055 1.930 9.162", "Si 1.977 5.780 10.520", "Si 1.939 0.005 11.880", "Si 3.864 3.855 13.241", "Si 3.866 5.780 14.602", "Si 5.791 1.930 15.963", "Si 5.791 3.855 17.325", "H 2.084 3.853 7.670", "H 4.124 3.854 6.500", "H 2.085 0.004 7.669", "H 4.125 0.004 6.500", "H 0.270 3.855 6.503", "H 5.932 3.857 7.678", "H 5.931 0.006 7.679", "H 0.269 0.005 6.503", "Si 3.865 3.856 18.685", "Si 3.865 5.781 20.047", "Si 5.790 1.931 21.404", "Si 5.790 3.855 22.765", "Si 0.012 0.007 24.131", "Si 0.013 1.932 25.493", "Si 1.941 5.781 26.832", "Si 1.935 7.697 28.195", "Si 3.852 3.857 29.578", "Si 3.865 0.006 18.685", "Si 3.864 1.931 20.046", "Si 5.791 5.781 21.406", "Si 5.791 0.008 22.765", "Si 0.011 3.855 24.130", "Si 0.007 5.780 25.491", "Si 1.941 1.932 26.847", "Si 1.947 3.865 28.195", "Si 3.840 0.003 29.572", "Si 0.017 3.856 18.685", "Si 0.017 5.780 20.047", "Si 1.941 1.931 21.411", "Si 1.941 3.857 22.774", "Si 3.871 0.007 24.130", "Si 3.869 1.931 25.493", "Si 5.791 5.781 26.871", "Si 5.788 0.012 28.233", "Si 0.042 3.861 29.572", "Si 0.017 0.006 18.685", "Si 0.018 1.931 20.046", "Si 1.941 5.781 21.410", "Si 1.941 0.006 22.774", "Si 3.869 3.856 24.131", "Si 3.875 5.782 25.491", "Si 5.791 1.931 26.862", "Si 5.794 3.851 28.233", "Si 0.031 0.006 29.578", "Si 3.858 5.783 30.941", "Si 5.791 1.932 32.186", "Si 5.746 3.801 33.576", "Si 7.690 7.697 35.047", "Si 0.005 1.911 36.420", "Si 3.450 6.584 38.231", "Si 3.818 1.926 30.931", "Si 5.791 5.782 32.290", "Si 5.836 0.063 33.577", "Si 7.598 3.819 35.003", "Si 7.041 5.776 36.259", "Si 1.941 1.935 37.767", "Si 0.025 5.780 30.941", "Si 1.941 1.932 32.390", "Si 1.907 3.900 33.739", "Si 3.984 0.047 35.004", "Si 3.878 1.955 36.421", "Si 6.501 0.504 38.177", "Si 0.065 1.937 30.931", "Si 1.941 5.782 32.319", "Si 1.975 7.664 33.739", "Si 3.892 3.867 35.048", "Si 4.540 5.789 36.260", "Si 5.080 3.367 38.178", "Ti 1.166 7.320 38.961", "Ti 6.557 0.385 42.940", "Si 1.170 7.319 43.556", "Si 7.329 6.559 40.881", "Si 0.401 1.165 40.927", "Ti 4.208 1.212 38.957", "Ti 1.941 1.936 42.971", "Si 4.256 1.167 43.559", "Si 2.696 0.401 40.921", "Si 3.481 2.706 40.927", "Ti 2.716 4.250 38.961", "Ti 0.389 5.016 42.934", "Si 2.711 4.252 43.556", "Si 1.185 3.470 40.921", "Si 1.941 5.785 40.912", "Ti 7.373 2.658 38.957", "Ti 5.024 3.486 42.940", "Si 7.325 2.704 43.559", "Si 5.790 1.936 40.916", "Si 6.557 4.242 40.883", "Ti 5.791 5.785 38.748", "Ti 3.493 6.555 42.934", "Si 5.790 5.785 43.573", "Si 4.252 5.012 40.881", "Si 5.024 7.328 40.883", "Si 0.433 4.986 38.231", "Ti 2.710 0.396 45.803", "Si 0.400 1.162 45.160", "Ti 5.790 1.936 45.805", "Si 3.481 2.709 45.160", "Ti 4.252 5.016 45.806", "Si 1.941 5.785 45.165", "Ti 1.171 3.476 45.803", "Si 6.561 4.243 45.169", "Ti 7.329 6.555 45.806", "Si 5.020 7.327 45.169", "Ti 0.401 1.166 49.816", "Si 2.710 0.396 50.507", "Si 1.171 7.326 47.814", "Si 1.941 1.936 47.817", "Ti 4.250 1.166 52.649", "Si 1.941 1.936 52.151", "Si 2.711 0.397 54.654", "Si 3.480 2.706 54.655", "Ti 3.481 2.706 49.816", "Si 5.790 1.936 50.507", "Si 4.251 1.166 47.815", "Si 5.020 3.476 47.819", "Ti 7.330 2.706 52.649", "Si 5.020 3.476 52.151", "Si 5.790 1.936 54.654", "Si 6.560 4.246 54.655", "Ti 1.941 5.786 49.816", "Si 4.250 5.016 50.507", "Si 2.710 4.246 47.814", "Si 3.480 6.557 47.819", "Ti 5.790 5.786 52.649", "Si 3.481 6.556 52.150", "Si 4.250 5.016 54.654", "Si 5.020 7.326 54.655", "Ti 6.560 4.246 49.818", "Si 1.171 3.476 50.507", "Si 7.330 2.706 47.815", "Si 0.401 5.015 47.819", "Ti 2.710 4.246 52.649", "Si 0.401 5.016 52.150", "Si 1.171 3.476 54.654", "Si 1.941 5.786 54.655", "Ti 5.021 7.326 49.818", "Si 7.330 6.556 50.507", "Si 5.790 5.786 47.816", "Si 6.561 0.396 47.819", "Ti 1.171 7.326 52.649", "Si 6.560 0.396 52.151", "Si 7.330 6.556 54.654", "Si 0.401 1.166 54.655"], "doped": ["Si 3.557 3.854 7.744", "Si 3.905 5.779 9.029", "Si 5.825 1.930 10.389", "Si 5.788 3.855 11.748", "Si 0.013 0.006 13.107", "Si 0.015 1.931 14.468", "Si 1.941 5.781 15.827", "Si 1.940 0.007 17.187", "Si 3.558 0.004 7.744", "Si 3.905 1.929 9.030", "Si 5.825 5.779 10.389", "Si 5.788 0.005 11.748", "Si 0.013 3.856 13.107", "Si 0.015 5.781 14.468", "Si 1.941 1.932 15.827", "Si 1.940 3.857 17.187", "Si 7.406 3.855 7.748", "Si 0.056 5.780 9.033", "Si 1.976 1.930 10.389", "Si 1.939 3.855 11.748", "Si 3.864 0.006 13.108", "Si 3.866 1.931 14.468", "Si 5.790 5.781 15.829", "Si 5.790 0.007 17.190", "Si 7.405 0.005 7.748", "Si 0.055 1.930 9.032", "Si 1.977 5.780 10.390", "Si 1.939 0.005 11.749", "Si 3.864 3.856 13.108", "Si 3.866 5.781 14.468", "Si 5.791 1.932 15.829", "Si 5.790 3.857 17.190", "H 2.084 3.853 7.540", "H 4.124 3.854 6.370", "H 2.085 0.004 7.540", "H 4.125 0.004 6.371", "H 0.270 3.855 6.374", "H 5.932 3.857 7.549", "H 5.931 0.006 7.550", "H 0.269 0.005 6.373", "Si 3.863 3.857 18.549", "Si 3.862 5.783 19.909", "Si 5.790 1.933 21.264", "Si 5.789 3.858 22.623", "Si 0.008 0.010 23.991", "Si 0.005 1.936 25.351", "Si 1.940 5.784 26.685", "Si 1.932 7.708 28.037", "Si 3.836 3.861 29.437", "Si 3.863 0.008 18.549", "Si 3.862 1.932 19.909", "Si 5.790 5.783 21.265", "Si 5.791 0.009 22.622", "Si 0.007 3.859 23.989", "Si 0.003 5.783 25.350", "Si 1.940 1.935 26.689", "Si 1.948 3.862 28.038", "Si 3.823 0.012 29.425", "Si 0.017 3.857 18.549", "Si 0.018 5.782 19.909", "Si 1.940 1.933 21.275", "Si 1.940 3.858 22.638", "Si 3.874 0.009 23.990", "Si 3.876 1.933 25.351", "Si 5.790 5.785 26.736", "Si 5.788 0.012 28.105", "Si 0.057 3.860 29.425", "Si 0.017 0.008 18.549", "Si 0.018 1.933 19.910", "Si 1.940 5.783 21.275", "Si 1.941 0.008 22.638", "Si 3.872 3.859 23.992", "Si 3.877 5.785 25.351", "Si 5.790 1.935 26.734", "Si 5.792 3.859 28.105", "Si 0.045 0.011 29.437", "Si 3.818 5.794 30.791", "Si 5.789 1.936 32.036", "Si 5.731 3.852 33.363", "Si 7.629 7.743 34.916", "Si -0.696 1.986 36.176", "Si 3.468 6.571 38.107", "Si 3.810 1.929 30.792", "Si 5.790 5.786 32.054", "Si 5.848 0.021 33.365", "Si 7.542 3.862 34.816", "Si 7.041 5.783 36.131", "Bi 1.939 1.933 37.328", "Si 0.063 5.778 30.792", "Si 1.940 1.936 32.264", "Si 1.925 3.873 33.657", "Si 4.037 0.014 34.818", "Si 4.577 1.889 36.179", "Si 6.587 0.454 38.334", "Si 0.070 1.943 30.792", "Si 1.941 5.786 32.246", "Si 1.957 7.699 33.656", "Si 3.952 3.829 34.918", "Si 4.539 5.790 36.131", "Si 4.989 3.419 38.336", "Ti 1.194 7.276 38.975", "Ti 6.557 0.387 42.945", "Si 1.167 7.323 43.556", "Si 7.328 6.555 40.897", "Si 0.402 1.168 40.911", "Ti 4.253 1.177 38.954", "Ti 1.938 1.936 42.964", "Si 4.253 1.169 43.558", "Si 2.707 0.400 40.904", "Si 3.474 2.705 40.912", "Ti 2.682 4.296 38.974", "Ti 0.391 5.014 42.958", "Si 2.710 4.249 43.556", "Si 1.169 3.473 40.903", "Si 1.938 5.786 40.938", "Ti 7.322 2.697 38.953", "Ti 5.019 3.485 42.945", "Si 7.323 2.703 43.558", "Si 5.788 1.937 40.916", "Si 6.552 4.249 40.895", "Ti 5.787 5.787 38.813", "Ti 3.486 6.558 42.958", "Si 5.788 5.786 43.574", "Si 4.247 5.017 40.897", "Si 5.024 7.324 40.895", "Si 0.408 5.002 38.105", "Ti 2.707 0.397 45.806", "Si 0.398 1.164 45.162", "Ti 5.788 1.936 45.807", "Si 3.479 2.709 45.162", "Ti 4.250 5.016 45.807", "Si 1.939 5.786 45.164", "Ti 1.170 3.475 45.806", "Si 6.560 4.244 45.171", "Ti 7.327 6.556 45.807", "Si 5.016 7.328 45.171", "Ti 0.400 1.166 49.818", "Si 2.710 0.396 50.505", "Si 1.169 7.326 47.816", "Si 1.939 1.936 47.817", "Ti 4.250 1.166 52.649", "Si 1.940 1.936 52.147", "Si 2.711 0.397 54.654", "Si 3.480 2.706 54.655", "Ti 3.480 2.706 49.818", "Si 5.789 1.936 50.506", "Si 4.249 1.167 47.816", "Si 5.019 3.477 47.819", "Ti 7.330 2.706 52.649", "Si 5.020 3.476 52.149", "Si 5.790 1.936 54.654", "Si 6.560 4.246 54.655", "Ti 1.940 5.786 49.818", "Si 4.250 5.016 50.505", "Si 2.709 4.246 47.816", "Si 3.479 6.557 47.818", "Ti 5.790 5.786 52.649", "Si 3.480 6.556 52.148", "Si 4.250 5.016 54.654", "Si 5.020 7.326 54.655", "Ti 6.559 4.246 49.818", "Si 1.170 3.476 50.505", "Si 7.328 2.706 47.817", "Si 0.400 5.015 47.818", "Ti 2.710 4.246 52.649", "Si 0.400 5.016 52.149", "Si 1.171 3.476 54.654", "Si 1.941 5.786 54.655", "Ti 5.020 7.326 49.818", "Si 7.330 6.555 50.505", "Si 5.789 5.786 47.816", "Si 6.559 0.396 47.819", "Ti 1.171 7.326 52.649", "Si 6.560 0.396 52.149", "Si 7.330 6.556 54.654", "Si 0.401 1.166 54.655"]}, "notes_on_the_results": {"warnings": ["In r²SCAN the fit leaves C49-TiSi₂ under a mean pressure of 8.3 GPa, which can move a misfitting dopant's energy there by tenths of an eV from a relaxed film's.", "On one or more of the main sites, an atom beside Bi bonds to one beside its copy in the next cell. A lone dopant may not be able to take that form, so any values at the lower density are the better guide.", "In r²SCAN a site about halfway to the interior of Si differs from the like site there by −0.13 eV, so that reference depends on its depth or its neighbours."]}, "run_times": ["r²SCAN relaxation in our DFT code, 37 runs (176 to 352 atoms): 179 to 722 s each on 16 vCPUs (AMD EPYC).", "search of the dopant's sites with the learned potential PET-MAD (176 atoms): 582 s on 16 vCPUs (Intel Xeon).", "r²SCAN single point in our DFT code, 24 runs (176 to 352 atoms): 112 to 790 s each on 16 vCPUs (AMD EPYC, Intel Xeon).", "HSE06 single point in our DFT code, 5 runs (176 atoms): 459 to 773 s each on 60 vCPUs (Intel Xeon).", "HSE06 single point in our DFT code, 5 runs (176 atoms): 306 to 405 s each on 32 vCPUs (AMD EPYC).", "r²SCAN single point in our DFT code, 4 runs (352 atoms): 326 to 434 s each on 32 vCPUs (AMD EPYC).", "r²SCAN band edges of a bulk crystal in our DFT code, 2 runs (2 atoms): 5 s each on 16 vCPUs (AMD EPYC).", "HSE06 band edges of a bulk crystal in our DFT code (2 atoms): 7 s on 16 vCPUs (AMD EPYC)."]}